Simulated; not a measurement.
{"formula": "CaGeS2", "space_group": "Pmc2_1", "property": "phonon spectrum", "method": {"name": "harmonic phonons by finite displacements in r²SCAN", "program": "The DFT code for the forces and phonopy 4.13 for the dynamical matrices, with our own scripts for the force constants, their interpolation and the sums", "known_error": "In our tests of r²SCAN on insulators without moments, the highest optical frequency at Γ, without any longitudinal shift, was typically 1.3% from the measured one (91 crystals) and the entropy at 298 K 1.2% (62), with nine in ten within about 6 and 4%, but one soft polar mode was 30% too low. Those tests had phonopy's usual interpolation, and not this one, which hasn't been tested against measurement. It's least sure for the softest sound waves, which it can make too stiff or too soft, and so for the displacements, above all in layers, chains or molecules."}, "notes": ["The force constants are from frozen waves at 8 distinct wavevectors, on a superlattice that is at least 7 Å across.", "The LO–TO splitting is from Born charges and ε∞ found by perturbation theory with r²SCAN.", "The optical frequencies at Γ are without the shift of the longitudinal modes.", "On a superlattice under 10 Å across the displacements may be off by 5% or more, since it has few of the long waves on which they rest.", "The sums over the modes are given whether or not the crystal survives to each temperature, and leave out anharmonicity and thermal expansion.", "An instability between the calculated wavevectors could be missed, as could a weak one to a uniform strain.", "The Debye temperature is that of a Debye spectrum with the same mean frequency, and can lie far from the usual one, which rests on the sound waves.", "Wavevectors q are in the reciprocal axes of the conventional cell."], "values": {"has_imaginary_modes": false, "highest_frequency_cm-1": 370, "optical_frequencies_at_gamma_cm-1": [42, 65, 94, 95, 106, 109, 123, 142, 143, 145, 179, 196, 213, 236, 241, 244, 245, 247, 251, 332, 369], "highest_longitudinal_frequency_at_gamma_cm-1": 370, "frequencies_at_zone_boundary_cm-1": {"q = (0, 0, 1/2)": [31, 31, 44, 44, 81, 81, 102, 102, 103, 103, 143, 143, 180, 180, 212, 212, 238, 238, 244, 244, 258, 258, 369, 369], "q = (1/2, 1/2, 0)": [83, 87, 98, 102, 118, 123, 124, 130, 146, 151, 164, 166, 170, 172, 172, 190, 211, 212, 257, 261, 261, 267, 328, 343], "q = (1/2, 0, 0)": [83, 94, 98, 112, 120, 120, 125, 145, 152, 154, 189, 193, 210, 210, 216, 224, 242, 243, 248, 265, 270, 274, 323, 348], "q = (0, 1/2, 0)": [83, 90, 90, 92, 97, 124, 132, 132, 157, 160, 179, 184, 210, 211, 223, 224, 225, 231, 263, 263, 277, 285, 331, 344], "q = (0, 1/2, 1/2)": [87, 87, 93, 93, 105, 105, 135, 135, 158, 158, 182, 182, 210, 210, 224, 224, 227, 227, 263, 263, 283, 283, 338, 338], "q = (1/2, 0, 1/2)": [90, 90, 97, 97, 123, 123, 142, 142, 153, 153, 188, 188, 208, 208, 222, 222, 244, 244, 253, 253, 269, 269, 340, 340], "q = (1/2, 1/2, 1/2)": [91, 91, 104, 104, 115, 115, 121, 121, 158, 158, 159, 159, 173, 173, 182, 182, 209, 209, 258, 258, 264, 264, 336, 336]}, "dispersion_cm-1": {"(ζ, 0, 0)": {"ζ = 0": [0, 0, 0, 42, 65, 94, 95, 106, 110, 123, 143, 145, 179, 196, 213, 223, 236, 241, 244, 247, 251, 302, 332, 369], "ζ = 1/8*": [32, 34, 45, 67, 76, 101, 102, 106, 122, 125, 147, 148, 193, 195, 213, 227, 234, 238, 240, 248, 261, 300, 331, 365], "ζ = 1/4*": [48, 68, 73, 87, 106, 111, 114, 123, 135, 149, 164, 167, 191, 195, 228, 230, 230, 235, 243, 245, 272, 296, 328, 357], "ζ = 3/8*": [69, 88, 98, 99, 116, 120, 126, 139, 146, 153, 182, 186, 206, 210, 219, 220, 233, 241, 250, 250, 273, 286, 325, 350], "ζ = 1/2": [83, 94, 98, 112, 120, 120, 125, 145, 152, 154, 189, 193, 210, 210, 216, 224, 242, 243, 248, 265, 270, 274, 323, 348]}, "(0, ζ, 0)": {"ζ = 0": [0, 0, 0, 42, 65, 94, 95, 109, 109, 124, 142, 143, 145, 179, 196, 214, 236, 244, 245, 246, 251, 301, 332, 370], "ζ = 1/8*": [26, 35, 49, 66, 71, 101, 102, 113, 119, 129, 146, 156, 158, 171, 196, 204, 241, 242, 246, 250, 257, 300, 331, 365], "ζ = 1/4*": [54, 62, 80, 80, 92, 111, 121, 127, 129, 149, 157, 167, 185, 188, 196, 203, 232, 233, 255, 260, 266, 297, 331, 355], "ζ = 3/8*": [77, 78, 87, 91, 102, 120, 126, 141, 145, 149, 173, 184, 208, 209, 213, 220, 220, 223, 262, 263, 273, 291, 331, 347], "ζ = 1/2": [83, 90, 90, 92, 97, 124, 132, 132, 157, 160, 179, 184, 210, 211, 223, 224, 225, 231, 263, 263, 277, 285, 331, 344]}, "(0, 0, ζ)": {"ζ = 0": [0, 0, 0, 49, 65, 94, 95, 106, 109, 123, 142, 143, 177, 179, 211, 213, 239, 241, 244, 245, 247, 264, 369, 369], "ζ = 1/8*": [9, 12, 20, 48, 63, 95, 96, 105, 109, 120, 142, 143, 177, 179, 211, 213, 239, 240, 244, 245, 248, 264, 369, 369], "ζ = 1/4*": [17, 24, 36, 49, 59, 97, 98, 103, 107, 112, 142, 143, 178, 180, 212, 213, 239, 239, 244, 245, 251, 262, 369, 369], "ζ = 3/8*": [24, 34, 36, 52, 63, 95, 100, 100, 105, 106, 143, 143, 179, 180, 212, 213, 238, 238, 244, 244, 254, 260, 369, 369], "ζ = 1/2": [31, 31, 44, 44, 81, 81, 102, 102, 103, 103, 143, 143, 180, 180, 212, 212, 238, 238, 244, 244, 258, 258, 369, 369]}}, "density_of_states": {"bin_width_cm-1": 20, "percent_of_modes": [0, 0, 2, 5, 8, 10, 9, 9, 5, 10, 8, 8, 10, 7, 1, 0, 4, 4, 0]}, "mean_frequency_cm-1": 185, "mean_frequency_by_element_cm-1": {"Ca": 163, "Ge": 143, "S": 216}, "debye_temperature_of_the_mean_frequency_K": 354, "widest_gap_cm-1": 21, "branch_groups": [{"branches": 22, "range_cm-1": [0, 302], "kinetic_energy_percent": {"S": 48, "Ca": 27, "Ge": 25}}, {"branches": 2, "range_cm-1": [323, 370], "kinetic_energy_percent": {"S": 73, "Ge": 25}}], "zero_point_energy_meV_per_atom": 34.3, "vibrational_free_energy_meV_per_atom": {"50 K": 34, "100 K": 31, "200 K": 14, "298 K": -14, "600 K": -141, "1000 K": -368}, "vibrational_entropy_J_per_K_mol_atoms": {"50 K": 2.7, "100 K": 9.8, "200 K": 22.4, "298 K": 31.3, "600 K": 48.1, "1000 K": 60.7}, "isochoric_heat_capacity_J_per_K_mol_atoms": {"50 K": 6.1, "100 K": 14.6, "200 K": 21.2, "298 K": 23.1, "600 K": 24.5, "1000 K": 24.8}, "isochoric_specific_heat_at_298_K_J_per_g_K": 0.523, "mean_on_site_force_constant_N_per_m": {"Ca": 70, "Ge": 115, "S": 98}, "rms_displacement_along_one_axis_at_298_K_Å": {"Ca": 0.107, "Ge": 0.103, "S": 0.098}, "rms_displacement_along_one_axis_at_0_K_Å": {"Ca": 0.055, "Ge": 0.046, "S": 0.054}, "rms_displacement_by_axis_at_298_K_Å": {"Ca": {"a": 0.092, "b": 0.098, "c": 0.128}, "Ge": {"a": 0.108, "b": 0.109, "c": 0.09}, "S": {"a": 0.092, "b": 0.103, "c": 0.098}}}, "structure": {"cell": {"a": 3.929, "b": 3.971, "c": 10.846}, "sites": [["Ca", "2a", 0, 0.1901, 0], ["Ge", "2b", 0.5, 0.3786, 0.2346], ["S", "2a", 0, 0.2402, 0.7252], ["S", "2b", 0.5, 0.3097, 0.4454]], "relaxed_in": "r²SCAN", "starting_structure": "a calculated one from the Open Quantum Materials Database"}, "ground_state": {"method": "r²SCAN", "program": "dft", "energy_above_hull_meV_per_atom": 87, "magnetic_order": "none"}, "notes_on_the_results": {"notes": ["For the interpolation, each force constant, apart from the dipoles' part, which is summed by Ewald's method, is shared among its pair's periodic images, with weights that fall as the seventh power of their distance, and the shares are then adjusted to meet Born and Huang's conditions of rotational invariance and zero stress. That leaves the modes at the superlattice's own wavevectors as they were calculated.", "The zone's boundary is listed only where a wave doubles the cell. The softest mode there has 40% of its kinetic energy on Ge, 37% on S and 23% on Ca, and moves the atoms mostly along b.", "The dispersion's lines are in the reciprocal axes of the conventional cell, and run from Γ up to the wave that doubles the primitive cell. A point with * is interpolated, which is least sure for the lowest branches, and can make a real mode imaginary, or an imaginary one real. At ζ = 0 the longitudinal modes have their shift for that direction. On a superlattice under 10 Å across, a low mode with * can be off by half or more, as one was in our test of HfVGe.", "The remaining notes are on the crystal's structure and ground state.", "At its size, the gap in r²SCAN is typically 20 to 40% too narrow, by our tests, and can be under half the real one."]}, "run_times": {"this_property": ["r²SCAN single point (8 atoms, 384 k-points): 19 s on 4 vCPUs (AMD EPYC).", "r²SCAN single point, 64 runs: from 7 s (8 atoms, 384 k-points) to 31 s (16 atoms, 192 k-points) on 16 vCPUs (AMD EPYC), summing to 20 min.", "r²SCAN DFPT permittivity and Born charges with their ground state (8 atoms, 128 k-points, 1,000-point k-mesh for the density and further k-points of its own for the field's response): 1.7 min on 16 vCPUs (Intel Xeon).", "phonopy, phonon spectrum and thermal properties from given force constants (8 atoms): 2 s on 4 vCPUs (AMD EPYC).", "phonopy, phonon spectrum and thermal properties from given force constants (8 atoms): 6 s on 1 vCPU (Intel Xeon).", "phonopy, phonon density of states from given force constants (8 atoms): 2 s on 1 vCPU (Intel Xeon).", "phonopy, phonon dispersion from given force constants (8 atoms): 1 s on 1 vCPU (Intel Xeon).", "Together these used 5.7 vCPU-hours."]}}